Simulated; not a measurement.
{"formula": "MgCrSe2", "space_group": "P4/mmm", "property": "electric field gradients and quadrupole couplings", "method": {"name": "r²SCAN", "program": "dft", "known_error": "In our tests on 74 crystals, none a known magnet or with a U, 83 quadrupole couplings lay typically 10% from the measured ones, but small ones can be far off, and in four salts with nearly degenerate d orbitals Fe's Mössbauer splittings were mostly 1.6 to 3 times too large."}, "notes": ["The gradients are for atoms at rest. Vzz is the tensor's principal value of largest size. A coupling is the size of eQVzz/h, for the isotope's tabulated quadrupole moment Q (Stone, IAEA, INDC(NDS)-0833, 2021). A site's number counts its element's sites in the structure's order.", "The gradients are those of the magnetic state, whose order, uneven filling of the orbitals or slight distortion can give a site a gradient or an asymmetry that the structure's symmetry forbids. Where it makes a site's atoms differ, the largest is given. An NQR line leaves out the hyperfine field of that order, which would split it.", "The remaining notes are on the crystal's structure and ground state.", "Without a U, r²SCAN can turn an insulating sulfide or selenide with moments into a metal, as r²SCAN did GaV₄S₈ in our tests, though most such metals had no gap in HSE06 either.", "r²SCAN can give a metal moments that are too large, or that the real one lacks, and can choose the wrong order.", "r²SCAN puts the magnetic metals Cr, Fe and Co too low in energy beside many of their compounds, so this crystal's energy above the hull may be too high."], "caution": "Some of these results are doubtful; see the notes after them.", "values": {"sites": {"Mg": {"Vzz_1e21_V_per_m2": 0.04}, "Cr": {"Vzz_1e21_V_per_m2": null}, "Se1": {"Vzz_1e21_V_per_m2": -8.4, "asymmetry": 0.0}, "Se2": {"Vzz_1e21_V_per_m2": 8.75, "asymmetry": 0.0}}}, "structure": {"cell": {"a": 3.815, "c": 5.395}, "sites": [["Mg", "1a", 0, 0, 0], ["Cr", "1d", 0.5, 0.5, 0.5], ["Se", "1b", 0, 0, 0.5], ["Se", "1c", 0.5, 0.5, 0]], "relaxed_in": "r²SCAN", "starting_structure": "a calculated one from the Alexandria database"}, "ground_state": {"method": "r²SCAN", "program": "dft", "energy_above_hull_meV_per_atom": 27, "magnetic_order": "antiferromagnetic"}, "notes_on_the_results": {"notes": ["In 10²¹ V/m², Vzz comes out as −0.07 (asymmetry 0.00) at Cr. That isn't given as a value, since it changes much with the k-points.", "At Se1 and Se2, a coarser mesh of k-points may change the gradient by up to a quarter, or by 0.04 × 10²¹ V/m² where it is small.", "At Mg the asymmetry comes out as 0.00, with Vzz along c (towards a neighbouring Se), and 25Mg's coupling and highest NQR line as 0.176 and 0.053 MHz. Only Vzz is given as a value, and it shows only that the gradient is near zero, since in a metal so small a one may be mostly the k-mesh's noise.", "The remaining notes are on the crystal's structure and ground state.", "The Cr ions lie on a symmetry axis and, by a rough count from the net moment, may have their d level partly filled, and no run started from a Jahn–Teller distortion that alternates from ion to ion. So r²SCAN could have missed a gap that needs such a distortion, or an order of the orbitals or charges."]}, "run_times": {"this_property": ["r²SCAN single point with electric field gradients, 2 runs (8 atoms, spin-polarised): 22 s (1,152 k-points) and 27 s (2,420 k-points) on 16 vCPUs."]}}